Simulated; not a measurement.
{"formula": "FrBi2Cl7", "space_group": "Cmmm", "property": "refractive index and optical absorption", "method": {"name": "r²SCAN+rVV10 by independent particles, moved to HSE06's gap, without excitons, local fields, phonons or spin–orbit coupling", "program": "dft", "known_error": "In our tests on 54 crystals with direct gaps over 1.2 eV, it missed the refractive index measured below the gap by 3% on average, while Abbe numbers were about a quarter too high, and absorption near the edge was often only half the measured."}, "notes": ["If p, d or f levels of Bi form a band edge, spin–orbit coupling mixes them, which can shrink the spread between polarisations.", "The onsets share the error of HSE06's gap. In our tests on 56 compounds of Tl, Pb or Bi, HSE06 without spin–orbit coupling missed the measured gap by 0.5 eV on average, and was usually too wide.", "Coordinates of k are in the reciprocal axes of the conventional cell.", "The remaining notes are on the crystal's structure and ground state.", "Nearly all the compounds of Fr from which the hull is built are copies of like elements' compounds, so a missing competing phase is likelier than usual.", "Without spin–orbit coupling, the gap in r²SCAN+rVV10 of a compound of Pb, Bi or Po can be far wider than the real one, as it is in PbTe and Bi₂Te₃.", "With spin–orbit coupling a gap in r²SCAN+rVV10 is usually too narrow, so it needn't be nearer the real one than the gap without."], "caution": "Some of these results are doubtful; see the notes after them.", "structure": {"cell": {"a": 8.625, "b": 13.875, "c": 5.406}, "sites": [["Fr", "2a", 0, 0, 0], ["Bi", "4j", 0, 0.3003, 0.5], ["Cl", "2c", 0.5, 0, 0.5], ["Cl", "4i", 0, 0.2856, 0], ["Cl", "8q", 0.188, 0.138, 0.5]], "relaxed_in": "r²SCAN+rVV10", "starting_structure": "a guess, made by putting other elements into another crystal's structure, with its cell estimated from like compounds, by learned potentials and a fit to DFT's volumes"}, "values": {"refractive_index_at_long_wavelengths": 2.1, "electronic_permittivity": 4.41, "refractive_index_at_589_nm": 2.24, "refractive_index_at_589_nm_by_polarisation": {"along a": 2.15, "along b": 2.21, "along c": 2.36}, "birefringence_at_long_wavelengths": 0.103, "birefringence_at_589_nm": 0.216, "abbe_number": 8.3, "onset_of_direct_absorption_at_1_per_μm_eV": 2.88, "onset_above_band_gap_eV": 0.31, "onset_of_direct_absorption_at_10_per_μm_eV": 2.97, "direct_absorption_at_589_nm_per_μm": 0, "efficiency_of_an_ideal_solar_cell_0.5_μm_thick_by_direct_absorption_percent": 5.3}, "ground_state": {"method": "r²SCAN+rVV10", "program": "dft", "energy_above_hull_meV_per_atom": 35, "magnetic_order": "none"}, "notes_on_the_results": {"notes": ["Every transition is moved up by 0.44 eV, which makes the least direct gap 2.88 eV, as in HSE06. The band gap in HSE06 is 2.57 eV, and without phonons nothing is absorbed between the two.", "The transition across r²SCAN+rVV10's least direct gap, at the zone-boundary point k = (0.5, 0.5, 0.5), is allowed: its Kane energy 2|p|²/m is 2.66 eV, as a mean over polarisations (0.00 along a, 0.00 along b and 8.0 along c).", "Some polarisation reaches 1 per μm at 2.88 eV, and at 3.60 eV all of them do, a spread of 0.72 eV. By axis, it is first reached at 3.60 eV along a, 3.39 eV along b and 2.88 eV along c.", "Up to 10 eV, the mean ε₂, smoothed by 0.1 eV, has a peak of 7.0 at 5.7 eV.", "Sunlight (AM1.5G) offers 5.4 mA/cm² above the band gap of 2.57 eV, of which a film 500 nm thick on a mirror, with no reflection at its front, absorbs 2.6 by direct transitions. With only the radiative loss of a perfect absorber with that gap, a film's efficiency would be 5.3%. With so indirect a gap a real film also absorbs with a phonon's help, as silicon does, and could be far more efficient.", "Spin–orbit coupling, which is left out, narrows the least direct gap by 0.83 eV, and may move the onsets by as much. The absorption at 589 nm could then be much stronger. The Abbe number would be lower, with the edge so near to blue light. A solar cell's efficiency could be far from this one."]}, "run_times": {"this_property": ["HSE06 single point with band energies (10 atoms, 45 k-points, bands at 5 k-points): 30 s on 16 vCPUs (Intel Xeon).", "r²SCAN+rVV10 single point with independent-particle optics, 2 runs (10 atoms, 48 k-points): 36 s (1 k-point for the optics, 20 empty bands) and 4.6 min (57 empty bands, k·p interpolation between the k-points) on 4 vCPUs (Intel Xeon).", "Together these used 29 vCPU-minutes."]}}